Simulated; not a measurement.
{"formula": "C12H12N2O3", "space_group": "P-1", "property": "effective masses", "method": {"name": "r²SCAN+rVV10 without spin–orbit coupling or phonons, as the bare bands' conductivity masses, averaged over each edge's carriers at 300 K", "program": "The DFT code and BoltzTraP2 26.3.1"}, "notes": ["A carrier's mass is the harmonic mean over directions.", "The distance to the next band is the least at one k-point, among the states within 0.1 eV of the edge.", "A density-of-states mass gives the effective density of states at 300 K, and can lie under the conductivity mass where a band isn't parabolic.", "Values are capped at 50 mₑ. A heavier mass is only rough, and the interpolation's noise can make it far too light.", "Coordinates of k are in the reciprocal axes of the conventional cell."], "caution": "The crystal's structure or ground state is in some doubt; see the notes after the results.", "structure": {"cell": {"a": 7.238, "b": 7.986, "c": 10.129, "alpha": 97.37, "beta": 97.24, "gamma": 115.11}, "sites": [["C", "2i", 0.0331, 0.2749, 0.0918], ["C", "2i", 0.0424, 0.4359, 0.3257], ["C", "2i", 0.0747, 0.6704, 0.8165], ["C", "2i", 0.1418, 0.191, 0.6776], ["C", "2i", 0.1759, 0.2563, 0.8164], ["C", "2i", 0.2141, 0.3822, 0.3734], ["C", "2i", 0.24, 0.0893, 0.6248], ["C", "2i", 0.2407, 0.3199, 0.1295], ["C", "2i", 0.3141, 0.2229, 0.9064], ["C", "2i", 0.3578, 0.4155, 0.2725], ["C", "2i", 0.3808, 0.0632, 0.7159], ["C", "2i", 0.4236, 0.1304, 0.8545], ["H", "2i", 0.0562, 0.803, 1.0087], ["H", "2i", 0.0711, 0.5907, 0.6085], ["H", "2i", 0.0388, 0.223, 0.6095], ["H", "2i", 0.1124, 0.5877, 0.3248], ["H", "2i", 0.1007, 0.3383, 0.8545], ["H", "2i", 0.1454, 0.2328, 0.3792], ["H", "2i", 0.2178, 0.0398, 0.5169], ["H", "2i", 0.3023, 0.4648, 0.4743], ["H", "2i", 0.4405, 0.5672, 0.2747], ["H", "2i", 0.4771, 0.3688, 0.2984], ["H", "2i", 0.4995, 0.2991, 0.0942], ["H", "2i", 0.464, 0.8914, 0.0781], ["O", "2i", 0.2615, 0.707, 0.8506], ["O", "2i", 0.3396, 0.006, 0.2724], ["O", "2i", 0.3991, 0.8384, 0.5585], ["N", "2i", 0.3592, 0.286, 0.047], ["N", "2i", 0.4878, 0.9582, 0.6638]], "relaxed_in": "r²SCAN+rVV10", "starting_structure": "a measured one from the Crystallography Open Database"}, "values": {"electron_mass_mₑ": 22, "electron_masses_by_direction_mₑ": {"at 3° from [10−1]": 13, "at 19° from [101]": 19, "at 3° from the normal to the ac plane": "over 50"}, "electron_density_of_states_mass_mₑ": 12, "effective_density_of_conduction_states_at_300_K_per_cm3": 1.1e+21, "conduction_bottom_at": "zone-boundary point k = (0, 0.5, −0.5)", "distance_to_the_next_conduction_band_eV": 0.08, "hole_mass_mₑ": 10, "hole_masses_by_direction_mₑ": {"at 4° from a": 3.9, "at 11° from c": 29, "normal to the ac plane": "over 50"}, "hole_density_of_states_mass_mₑ": 8.5, "effective_density_of_valence_states_at_300_K_per_cm3": 6.3e+20, "valence_top_at": "zone-boundary point k = (0.5, −0.5, 0)", "distance_to_the_next_valence_band_eV": 0.05}, "ground_state": {"method": "r²SCAN+rVV10", "program": "dft", "energy_above_hull_meV_per_atom": 295, "magnetic_order": "none"}, "notes_on_the_results": {"notes": ["Electrons, whose edge lies at the zone-boundary point k = (0, 0.5, −0.5): 12.7 mₑ at 3° from [10−1], 18.7 at 19° from [101] and 160 at 3° from the normal to the ac plane, with a harmonic mean of 21.7. Their density-of-states mass, with all bands and valleys, is 12.2 mₑ. At the edge's own wavevector, the next band lies 0.13 eV higher. Among the states within 0.1 eV of the edge, that vertical distance falls to about 0.08 eV.", "Holes, whose edge lies at the zone-boundary point k = (0.5, −0.5, 0): 3.87 mₑ at 4° from a, 29.1 at 11° from c and 170 normal to the ac plane, with a harmonic mean of 10.1. Their density-of-states mass, with all bands and valleys, is 8.55 mₑ. At the edge's own wavevector, the next band lies 0.14 eV lower. Among the states within 0.1 eV of the edge, that vertical distance falls to about 0.05 eV.", "The remaining notes are on the crystal's structure and ground state.", "Its volume ends 7% smaller than in the measured structure from which it began. The calculation leaves out thermal and zero-point expansion.", "In our tests on crystals of molecules, so narrow a gap in r²SCAN+rVV10 was typically 25 to 40% narrower than HSE06's, which may itself be too narrow."], "on_the_method": {"known_error": "We have no test on crystals of molecules or on bands as narrow as its electrons' and holes', whose masses depend strongly on the functional, and whose real carriers often hop as small polarons."}}, "run_times": {"this_property": ["r²SCAN+rVV10 single point with band energies, 4 runs (58 atoms, 18 k-points): from 15 s (bands at 62 k-points) to 46 s (bands at 320 k-points) on 16 vCPUs, summing to 1.9 min.", "BoltzTraP2, band interpolation and Boltzmann transport (58 atoms, 4 bands, 263 irreducible k-points): 4 s on 4 vCPUs (AMD EPYC).", "Together these used 31 vCPU-minutes."]}}